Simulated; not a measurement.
{"material": "amorphous SiO₂/largely crystalline HfO₂ with an oxide layer of 75% In and 25% Ca", "family": "dipole layers between amorphous silica and largely crystalline hafnia", "design": {"dopant": "Ca", "codopant": "In", "share": 75}, "added_cations_1e14_per_cm2": {"Ca": 1.81, "In": 5.44}, "method": "Learned potentials made this structure. NEP89 quenched the two films, and PET-MAD relaxed them, and then, with every mass set to 25 u, melted the middle of the stack at 5000 K, held it at 3200 K for 4.5 ps, cooled it to 1400 K in 9 ps and then to 100 K, and relaxed it. r²SCAN at 500 eV (PAW, Γ point, dipole correction) then relaxed it for up to 12 steps, towards 0.12 eV/Å. Atoms tagged 0 stayed where the potentials put them, and those tagged 2 moved as one body. The undoped stacks' and crystalline oxides' values were calculated beforehand in the DFT code, with the same PAW files. A threshold shift is the vacuum step of a blank, which is the same stack with a layer of HfO₂, less this stack's.", "check_against_measurements": "This method missed its check: for six elements, differences between mean shifts were 0.32 V off, where 0.25 was allowed and predicting no change gives 0.44. That supports a large change's direction, and not its size. The other quantities are unchecked. No measured shift was compared for Ca. No measured shift was compared for In.", "limits": "There is no silicon channel, gate metal or fixed charge, and the layer was put at the interface by hand. The potentials have no explicit long-range electrostatics. PET-MAD's energies favour large dipoles more than r²SCAN's do, so it probably exaggerates differences between layers. The slab's free faces can set its gap. The melt's height is fixed by an assumed volume for each oxide, which the added thickness mostly repeats.", "note": "This is one small glass. Its step scatters from glass to glass by 0.6 to 1.2 V, depending on the layer, so only the mean of many is a prediction. A state's shares are as the DFT code divides it among the atoms, and another division would give other shares.", "zero_of_the_shifts": "The blank only adds HfO₂ to HfO₂, which should shift nothing, yet its vacuum step lies 0.26 ± 0.05 V from that of the stack with no layer, for an unknown cause. So the zero of these shifts is unsure by about that much, and those from the blank were mostly more negative than the measured ones.", "threshold_shift_of_all_cells_V": {"mean": -0.485, "standard_error": 0.079, "cells": 127, "mean_from_the_stack_with_no_layer": -0.219}, "r2SCAN": {"vacuum_step_hafnia_less_silica_eV": -1.048, "slab_gap_eV": 2.642, "highest_filled_state_shares": {"Si": 0.0, "O": 0.94, "Hf": 0.03, "In": 0.02, "Ca": 0.01}, "lowest_empty_state_shares": {"Si": 0.05, "O": 0.52, "Hf": 0.02, "In": 0.4, "Ca": 0.01}, "threshold_shift_V": -0.325, "largest_force_left_eV_per_angstrom": 0.259, "dopants": {"Ca": {"effective_coordination_number": 5.29, "oxygen_bond_angstrom": 2.405, "share_of_its_oxygens_on_Si": 0.58, "share_of_its_oxygens_on_Hf": 0.33}, "In": {"effective_coordination_number": 4.64, "oxygen_bond_angstrom": 2.13, "share_of_its_oxygens_on_Si": 0.57, "share_of_its_oxygens_on_Hf": 0.48}}, "Si_O_Si_bridges": 40, "oxygens_on_one_Si": 16, "O_O_bonds": 0}, "structure_from_the_learned_potentials": {"cell_angstrom": [10.5, 10.5, 29.0], "elements": "Si Si Si O Si O Si O O O O Si Si Si Si O O Si O Si Si O O Si O Si O O Si O O Si O Si O Si Si O Si Si Si O O O O O O O O Si O O O O Si O O O O O O O O O O O O O O O O O O Hf Hf O O O O O O O O O Hf O O O O O O O O Hf O O O Hf O Hf O O Hf O Hf Hf Hf O O O Hf O O Hf Hf O O Hf O O Hf Hf O O O Hf Hf O O Hf Hf O Hf O O O O Hf Hf O O Hf O O In O O O Ca In O O O In Ca O In In O O O In O", "tags": "1011110001110111010111011010011010000100011100000101010010010000010101112111121121112221222121112212112211222222221122221121211112112121121212211111111111111111111", "positions_angstrom": [[3.035, 7.137, 11.222], [4.583, 10.281, 6.243], [5.644, 6.096, 11.146], [0.825, 0.203, 11.236], [7.932, 0.322, 13.468], [8.265, 3.845, 10.205], [7.96, 3.932, 8.629], [3.571, 0.845, 5.486], [2.392, 4.998, 7.748], [1.421, 3.896, 13.158], [6.113, 6.924, 9.818], [10.103, 7.626, 16.023], [2.43, 1.911, 6.002], [4.455, 10.029, 15.985], [4.42, 3.333, 10.495], [2.461, 8.651, 11.18], [4.439, 0.126, 7.846], [1.702, 4.397, 11.657], [9.932, 1.533, 7.502], [9.325, 4.732, 11.075], [9.791, 10.264, 10.915], [4.507, 7.043, 11.873], [4.771, 2.489, 9.024], [2.396, 10.3, 11.214], [2.817, 3.591, 10.773], [3.667, 1.329, 8.648], [3.209, 6.523, 9.748], [2.744, 3.464, 5.574], [8.448, 7.494, 6.8], [6.889, 1.51, 12.968], [3.059, 0.238, 12.616], [3.612, 7.319, 6.53], [2.094, 6.026, 12.018], [7.721, 10.218, 6.062], [0.664, 5.128, 5.882], [2.115, 6.365, 8.579], [6.062, 6.389, 8.269], [7.745, 4.022, 14.944], [2.249, 4.91, 6.123], [8.604, 1.15, 8.355], [9.87, 1.815, 5.898], [3.094, 0.596, 9.985], [9.862, 8.73, 10.421], [9.059, 6.27, 10.534], [9.361, 3.34, 5.561], [0.924, 1.578, 5.433], [7.606, 2.42, 8.171], [9.434, 7.773, 8.078], [8.337, 8.736, 5.76], [9.84, 7.35, 9.589], [4.711, 6.505, 7.409], [5.033, 2.745, 11.887], [7.852, 10.403, 7.674], [8.978, 10.401, 12.286], [9.651, 4.77, 6.304], [9.295, 4.494, 7.877], [0.751, 6.618, 9.356], [6.132, 10.405, 5.717], [3.072, 6.178, 5.474], [9.044, 4.233, 12.576], [4.128, 8.732, 5.944], [7.008, 7.414, 7.494], [8.808, 6.131, 5.97], [6.715, 4.896, 8.259], [2.352, 7.602, 7.54], [8.746, 1.046, 14.632], [8.712, 0.802, 5.318], [7.0, 9.514, 13.733], [2.51, 1.845, 7.63], [9.082, 0.749, 9.841], [5.09, 4.767, 10.382], [0.372, 4.35, 10.748], [8.752, 1.685, 23.608], [3.137, 7.127, 19.421], [8.036, 0.366, 19.713], [4.739, 6.921, 18.212], [9.164, 10.224, 18.276], [8.722, 3.436, 21.654], [0.881, 3.36, 18.631], [0.908, 1.508, 15.147], [1.068, 8.671, 23.682], [5.838, 4.04, 17.177], [10.008, 5.241, 19.98], [1.112, 0.461, 17.478], [4.876, 5.173, 22.138], [8.756, 8.678, 23.618], [8.719, 10.424, 21.662], [9.105, 2.507, 17.257], [5.996, 3.427, 21.842], [3.506, 1.678, 23.62], [8.725, 6.935, 21.652], [4.678, 1.928, 19.957], [0.752, 6.93, 21.852], [2.718, 3.394, 19.692], [1.129, 4.267, 16.054], [7.551, 7.583, 18.629], [3.508, 8.668, 23.608], [7.466, 6.926, 23.234], [7.454, 2.209, 19.51], [10.132, 5.182, 22.139], [7.53, 4.682, 18.973], [0.695, 7.004, 15.004], [7.461, 3.431, 23.234], [3.473, 6.907, 21.66], [9.236, 6.987, 19.352], [3.857, 0.055, 19.506], [10.132, 8.676, 22.151], [3.467, 10.43, 21.663], [3.468, 3.418, 21.654], [3.506, 5.164, 23.614], [10.133, 1.679, 22.146], [1.065, 1.679, 23.676], [1.063, 5.179, 23.672], [7.464, 10.428, 23.242], [5.924, 8.514, 18.245], [2.086, 5.386, 19.684], [0.744, 3.429, 21.855], [2.217, 10.425, 23.251], [6.317, 8.674, 23.666], [0.746, 10.426, 21.868], [5.917, 3.538, 19.124], [7.606, 5.023, 16.587], [6.311, 5.178, 23.663], [2.213, 1.29, 19.697], [8.753, 5.186, 23.605], [0.932, 5.269, 17.818], [4.328, 5.409, 16.755], [10.468, 7.322, 17.653], [6.254, 10.277, 19.123], [2.216, 6.921, 23.245], [0.663, 10.384, 19.268], [2.231, 8.992, 19.395], [4.876, 1.678, 22.144], [10.053, 8.676, 20.082], [6.314, 1.684, 23.667], [9.942, 1.498, 20.043], [4.654, 8.624, 20.02], [4.884, 8.672, 22.141], [9.203, 3.382, 19.021], [5.991, 10.428, 21.857], [3.381, 3.536, 17.775], [2.216, 3.425, 23.243], [5.998, 6.923, 21.843], [4.646, 4.816, 19.983], [1.844, 2.346, 16.772], [10.075, 9.189, 15.649], [2.57, 6.37, 17.411], [5.906, 9.2, 16.313], [9.98, 3.172, 14.504], [9.691, 0.639, 16.429], [6.618, 5.636, 12.328], [4.077, 10.306, 17.568], [9.422, 5.071, 17.516], [1.901, 5.475, 14.462], [1.536, 9.911, 14.514], [3.82, 5.205, 14.926], [4.808, 1.136, 13.205], [7.032, 3.721, 12.997], [8.602, 6.955, 15.759], [3.42, 9.103, 15.239], [4.685, 0.948, 15.221], [6.936, 7.93, 14.964], [6.112, 6.354, 16.029]]}, "structure_after_r2SCAN": {"cell_angstrom": [10.5, 10.5, 29.0], "elements": "Si Si Si O Si O Si O O O O Si Si Si Si O O Si O Si Si O O Si O Si O O Si O O Si O Si O Si Si O Si Si Si O O O O O O O O Si O O O O Si O O O O O O O O O O O O O O O O O O Hf Hf O O O O O O O O O Hf O O O O O O O O Hf O O O Hf O Hf O O Hf O Hf Hf Hf O O O Hf O O Hf Hf O O Hf O O Hf Hf O O O Hf Hf O O Hf Hf O Hf O O O O Hf Hf O O Hf O O In O O O Ca In O O O In Ca O In In O O O In O", "tags": "1011110001110111010111011010011010000100011100000101010010010000010101112111121121112221222121112212112211222222221122221121211112112121121212211111111111111111111", "positions_angstrom": [[3.008, 7.083, 11.204], [4.583, 10.281, 6.243], [5.673, 6.164, 11.182], [0.881, 0.218, 10.996], [7.865, 0.024, 13.253], [8.228, 3.84, 10.202], [7.96, 3.932, 8.629], [3.571, 0.845, 5.486], [2.392, 4.998, 7.748], [1.394, 3.689, 12.965], [6.106, 6.943, 9.815], [10.144, 7.203, 15.618], [2.43, 1.911, 6.002], [4.713, 9.461, 15.55], [4.473, 3.34, 10.486], [2.418, 8.59, 11.141], [4.439, 0.126, 7.846], [1.697, 4.308, 11.531], [9.932, 1.533, 7.502], [9.343, 4.707, 11.026], [9.84, 10.261, 10.86], [4.476, 7.037, 11.874], [4.771, 2.489, 9.024], [2.411, 10.248, 11.156], [2.868, 3.594, 10.644], [3.667, 1.329, 8.648], [3.237, 6.488, 9.723], [2.744, 3.464, 5.574], [8.448, 7.494, 6.8], [6.896, 1.223, 12.62], [3.049, 0.154, 12.568], [3.612, 7.319, 6.53], [2.1, 5.914, 11.937], [7.721, 10.218, 6.062], [0.664, 5.128, 5.882], [2.115, 6.365, 8.579], [6.062, 6.389, 8.269], [7.742, 3.685, 14.714], [2.249, 4.91, 6.123], [8.604, 1.15, 8.355], [9.87, 1.815, 5.898], [3.192, 0.56, 9.986], [9.853, 8.715, 10.407], [9.063, 6.246, 10.505], [9.361, 3.34, 5.561], [0.924, 1.578, 5.433], [7.606, 2.42, 8.171], [9.434, 7.773, 8.078], [8.337, 8.736, 5.76], [9.843, 7.346, 9.584], [4.711, 6.505, 7.409], [5.058, 2.747, 11.903], [7.852, 10.403, 7.674], [9.195, 10.41, 12.302], [9.651, 4.77, 6.304], [9.295, 4.494, 7.877], [0.762, 6.626, 9.36], [6.132, 10.405, 5.717], [3.072, 6.178, 5.474], [9.009, 4.202, 12.506], [4.128, 8.732, 5.944], [7.008, 7.414, 7.494], [8.808, 6.131, 5.97], [6.715, 4.896, 8.259], [2.352, 7.602, 7.54], [8.348, 0.687, 14.622], [8.712, 0.802, 5.318], [7.055, 9.119, 13.19], [2.51, 1.845, 7.63], [9.049, 0.743, 9.841], [5.23, 4.751, 10.503], [0.362, 4.299, 10.616], [8.986, 1.117, 23.179], [3.363, 6.605, 19.063], [8.299, -0.233, 19.289], [4.887, 6.355, 17.827], [9.423, 9.679, 17.844], [8.956, 2.868, 21.224], [1.105, 2.863, 18.281], [0.83, 1.087, 14.773], [1.302, 8.103, 23.252], [6.14, 3.743, 17.049], [10.35, 4.738, 19.568], [1.385, -0.173, 16.95], [5.11, 4.605, 21.709], [8.99, 8.109, 23.188], [8.953, 9.856, 21.232], [9.477, 2.062, 16.913], [6.23, 2.858, 21.412], [3.74, 1.109, 23.191], [8.959, 6.367, 21.223], [4.953, 1.348, 19.528], [0.986, 6.361, 21.423], [2.984, 2.847, 19.235], [1.126, 3.881, 15.775], [7.67, 6.744, 17.875], [3.742, 8.1, 23.179], [7.7, 6.358, 22.805], [7.728, 1.612, 19.013], [10.366, 4.613, 21.71], [7.82, 4.249, 19.143], [0.863, 6.749, 14.639], [7.695, 2.863, 22.805], [3.707, 6.338, 21.231], [9.233, 6.318, 18.979], [4.102, -0.516, 19.083], [10.366, 8.108, 21.722], [3.701, 9.862, 21.234], [3.702, 2.849, 21.225], [3.74, 4.596, 23.185], [10.367, 1.11, 21.717], [1.299, 1.111, 23.247], [1.297, 4.611, 23.243], [7.698, 9.86, 22.813], [6.11, 7.913, 17.647], [2.358, 4.841, 19.272], [0.978, 2.86, 21.426], [2.451, 9.856, 22.822], [6.551, 8.106, 23.236], [0.98, 9.858, 21.439], [6.279, 3.079, 18.934], [7.706, 4.848, 16.257], [6.545, 4.609, 23.234], [2.466, 0.717, 19.182], [8.987, 4.617, 23.176], [1.051, 4.861, 17.544], [4.463, 4.831, 16.421], [10.527, 6.816, 17.223], [6.609, 9.547, 18.664], [2.45, 6.352, 22.816], [0.892, 9.794, 18.761], [2.431, 8.438, 19.0], [5.11, 1.11, 21.715], [10.14, 8.088, 19.64], [6.548, 1.116, 23.238], [10.206, 0.925, 19.619], [4.886, 8.07, 19.601], [5.118, 8.104, 21.712], [9.457, 2.841, 18.708], [6.225, 9.859, 21.428], [3.543, 3.0, 17.291], [2.45, 2.856, 22.814], [6.232, 6.355, 21.414], [4.837, 4.276, 19.609], [1.807, 1.901, 16.407], [10.066, 8.762, 15.249], [2.698, 5.859, 16.984], [6.18, 8.664, 15.747], [9.964, 2.837, 14.307], [9.725, 0.17, 16.022], [6.667, 5.838, 12.434], [4.375, 9.498, 17.177], [9.448, 4.624, 17.309], [2.042, 5.156, 14.336], [1.697, 9.418, 14.504], [3.942, 4.585, 14.586], [4.874, 0.933, 13.04], [6.984, 3.582, 12.801], [8.696, 6.489, 15.208], [3.697, 8.567, 14.742], [4.809, 0.492, 15.016], [6.92, 7.306, 14.174], [6.112, 5.948, 15.578]]}, "run_times": ["melt and quench of 2 cells with the learned potential PET-MAD, 64 runs (163 atoms): 2,152 to 5,158 s each on 4 vCPUs (AMD EPYC, Intel Xeon).", "r²SCAN relaxation, 127 runs (163 atoms): 127 to 1,056 s each on 16 vCPUs (AMD EPYC, Intel Xeon).", "HSE06 single point, 4 runs (163 atoms): 449 to 488 s each on 16 vCPUs (AMD EPYC)."]}